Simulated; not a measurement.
{"material": "TiRh₃ on AlN(0001)", "family": "contacts to nitride semiconductors", "design": {"semiconductor": "AlN", "face": "(0001)", "contact": "TiRh3"}, "name": "TiRh₃ on AlN(0001)", "semiconductor": "AlN", "semiconductor_face": "(0001)", "contact": "TiRh3", "contact_structure": "relaxed from COD 1537861", "contact_space_group": "Pm-3m", "spin": "none, so any magnetic order is left out", "terminating_element": null, "segregated_element": null, "method": "Periodic cells of alternating semiconductor and contact, each with two interfaces and its own orientation of the contact, which takes the strain. The learned potential PET-MAD chose each cell's endings and arrangement. Our DFT code then relaxed all but the semiconductor's middle in r²SCAN (PAW, 480 eV). A barrier joins r²SCAN's Fermi level to the bulk's HSE06 band edges through the electrostatic potential in that middle, with spin–orbit coupling in the valence edge. It is the named face's, and the interface energy is the mean of that face's and the opposite one's. The interface energy is against the bulk semiconductor and the strained contact, whose strain energy is the learned potential's, at the chemical potentials given, which are in the middle of any range that is left free, and against the pure element for any added atoms. That with no reservoir has each cell at the potentials that favour it least, of those that the two crystals allow. A relaxation has settled once its forces are under 0.12 eV/Å and the next step promises under 0.03 eV, or once they are under 0.35 eV/Å and two steps have gained under 0.03 eV.", "check_against_measurements": {"summary": "This method failed its comparison with measurements on such contacts. Against published electron barriers of 13 contacts on GaN and AlN, it was 1.16 eV off (root mean square), though studies of n-type and p-type layers differ by more than that among themselves. Within one study, the difference between two contacts was 1.00 eV off, which is worse than the 0.42 eV of predicting none. AlGaN₂, BN, most compounds and interface energies are unchecked. That comparison came before the search was made to favour stoichiometric faces, and a rerun of most of its cases was still worse than predicting none. The calculated gaps of GaN and AlN are 3.15 and 5.61 eV, against a measured 3.43 (Liu et al., MRS Proceedings) and 6.02 (Physical Review B 82, 075208, 2010). So these values are this method's, and aren't known to be a real contact's.", "properties": {}}, "notes": ["on this polar face the barrier is rough, as the potential's slope in the semiconductor's middle is followed in a straight line to the face", "every interface is clean and at 0 K; the search lets the outer 3 to 4 Å of each crystal mix, which for a reactive metal can take up most or all of the contact, as that may be only 11 Å thick", "the search is short and can miss the lowest arrangement, and the barriers have no image lowering or band bending", "the k-mesh is shifted to leave out the zone's centre, so states at a band's very edge aren't sampled; a negative barrier means that the Fermi level lies in the band, and its size is rough", "VASP supplied the band edges' small steps from the k-mesh to the true extrema, and the spin–orbit shift", "in choosing the cells, any more or less N than a stoichiometric face has was priced at whichever end of the semiconductor's range of chemical potentials favours it least", "the search could add or remove outer atoms, so the element that meets the contact needn't be the one that usually ends this face"], "electron_barrier_eV": 3.14, "hole_barrier_eV": 2.46, "hse06_band_gap_eV": 5.61, "interface_energy_J_per_m2": 2.05, "interface_energy_with_no_reservoir_J_per_m2": 2.63, "values_are": "means over the cells", "cells_without_a_result": 0, "barrier_standard_error_eV": 0.32, "barrier_standard_error_is": "from these cells' scatter", "chemical_potentials_against_the_elements_eV": {"Al": -1.63, "N": -1.63, "Ti": -1.35, "Rh": -0.45}, "cells": [{"contact_face": "(111)", "contact_strains_percent": [-0.4, -0.4], "area_angstrom2": 25.1, "formula": "Al27N27Rh16Ti7", "electron_barrier_eV": 3.46, "hole_barrier_eV": 2.15, "interface_energy_J_per_m2": 2.12, "rough_electron_barrier_at_the_opposite_face_eV": 1.47, "k_mesh": [6, 6, 1], "largest_force_eV_per_angstrom": 0.081, "relaxation_settled": true, "thickest_mixed_layer_angstrom": 0.0, "contact_atoms": 23, "contact_atoms_over_3.6_angstrom_from_the_semiconductors": 16, "structure_from_the_learned_potential": {"lattice_angstrom": [[0.0, 5.38, 0.0], [-4.659, -2.69, 0.0], [0.002, 1.539, 35.643]], "species": ["Ti", "Rh", "Rh", "Rh", "Rh", "Ti", "Ti", "N", "N", "N", "Al", "Al", "Al", "N", "N", "N", "Al", "Al", "Al", "N", "N", "N", "Al", "Al", "Al", "N", "N", "N", "Al", "Al", "Al", "N", "N", "N", "Al", "Al", "Al", "N", "N", "N", "Al", "Al", "Al", "N", "N", "N", "Al", "Al", "Al", "N", "N", "N", "Al", "Al", "Al", "N", "N", "N", "Al", "Al", "Al", "Rh", "Rh", "Rh", "Ti", "Rh", "Rh", "Rh", "Ti", "Ti", "Rh", "Rh", "Rh", "Ti", "Rh", "Rh", "Rh"], "cartesian_positions_angstrom": [[-0.015, 3.94, -14.275], [-0.022, 1.065, -14.038], [-2.237, 2.45, -13.935], [-2.427, -0.204, -13.936], [-0.013, 2.963, -12.074], [-3.125, 3.564, -11.999], [-1.526, 0.864, -11.952], [-0.005, 0.05, -10.347], [-1.623, 2.651, -10.332], [-3.029, -0.03, -10.331], [-3.159, 1.767, -9.659], [-1.503, 4.448, -9.656], [-4.653, -0.877, -9.649], [-3.116, 1.789, -7.798], [-1.544, 4.477, -7.796], [-4.658, -0.888, -7.793], [-3.102, -0.002, -7.161], [-1.558, 2.686, -7.16], [-0.001, 0.002, -7.157], [-3.104, -0.001, -5.289], [-0.0, 0.0, -5.286], [-1.555, 2.688, -5.289], [-0.0, 1.794, -4.664], [-1.553, 4.482, -4.663], [-3.106, 1.792, -4.663], [0.0, 1.793, -2.781], [-1.553, 4.483, -2.781], [-3.106, 1.793, -2.781], [-3.106, 0.0, -2.193], [0.0, 0.0, -2.193], [-1.553, 2.69, -2.193], [-3.106, 0.0, -0.294], [0.0, 0.0, -0.294], [-1.553, 2.69, -0.294], [0.0, 1.793, 0.294], [-1.553, 4.483, 0.294], [-3.106, 1.793, 0.294], [0.0, 1.793, 2.193], [-1.553, 4.483, 2.193], [-3.106, 1.793, 2.193], [-3.106, 0.0, 2.781], [0.0, 0.0, 2.781], [-1.553, 2.69, 2.781], [-3.106, 0.001, 4.678], [-0.0, -0.0, 4.69], [-1.552, 2.69, 4.686], [0.004, 1.798, 5.268], [-1.559, 4.484, 5.269], [-3.104, 1.789, 5.269], [-3.101, 1.782, 7.176], [-1.565, -0.893, 7.176], [-4.651, -0.886, 7.176], [0.001, 0.002, 7.723], [-1.553, 2.692, 7.746], [-3.106, 0.001, 7.784], [-0.0, 5.38, 9.605], [-1.553, 2.69, 9.651], [-3.108, 0.0, 9.758], [-0.028, 1.76, 10.285], [-3.121, 1.834, 10.284], [-1.512, 4.476, 10.283], [-0.781, 4.066, 12.69], [-0.769, 1.334, 12.692], [-3.144, 2.689, 12.689], [-3.116, 0.008, 12.803], [-0.015, 2.681, 14.916], [-2.356, 1.363, 14.916], [-2.33, 4.048, 14.909], [-4.674, 2.7, 14.854], [-1.567, 2.708, 17.14], [-3.898, 1.357, 17.128], [-1.563, 0.018, 17.122], [-3.892, -1.339, 17.132], [-3.115, -0.017, 19.306], [-0.822, 1.358, 19.338], [-3.11, 2.718, 19.358], [-0.774, 4.036, 19.331]]}, "structure_relaxed_in_r2scan": {"lattice_angstrom": [[0.0, 5.38, 0.0], [-4.659, -2.69, 0.0], [0.087, 1.595, 35.688]], "species": ["Ti", "Rh", "Rh", "Rh", "Rh", "Ti", "Ti", "N", "N", "N", "Al", "Al", "Al", "N", "N", "N", "Al", "Al", "Al", "N", "N", "N", "Al", "Al", "Al", "N", "N", "N", "Al", "Al", "Al", "N", "N", "N", "Al", "Al", "Al", "N", "N", "N", "Al", "Al", "Al", "N", "N", "N", "Al", "Al", "Al", "N", "N", "N", "Al", "Al", "Al", "N", "N", "N", "Al", "Al", "Al", "Rh", "Rh", "Rh", "Ti", "Rh", "Rh", "Rh", "Ti", "Ti", "Rh", "Rh", "Rh", "Ti", "Rh", "Rh", "Rh"], "cartesian_positions_angstrom": [[-0.084, 3.835, -14.398], [-0.109, 1.015, -14.053], [-2.365, 2.392, -13.944], [-2.46, -0.265, -13.933], [-0.087, 2.988, -12.184], [-3.23, 3.589, -12.007], [-1.559, 0.908, -11.962], [-0.007, 0.059, -10.311], [-1.614, 2.66, -10.272], [-3.045, -0.025, -10.26], [-3.156, 1.773, -9.658], [-1.516, 4.458, -9.658], [-4.659, -0.863, -9.648], [-3.12, 1.791, -7.766], [-1.541, 4.477, -7.766], [-4.661, -0.891, -7.761], [-3.102, -0.002, -7.173], [-1.559, 2.687, -7.169], [-0.002, 0.003, -7.162], [-3.106, -0.002, -5.278], [-0.001, 0.001, -5.272], [-1.556, 2.688, -5.276], [-0.001, 1.794, -4.675], [-1.554, 4.482, -4.674], [-3.107, 1.792, -4.674], [0.0, 1.793, -2.781], [-1.553, 4.483, -2.781], [-3.106, 1.793, -2.781], [-3.106, 0.0, -2.193], [0.0, 0.0, -2.193], [-1.553, 2.69, -2.193], [-3.106, 0.0, -0.294], [0.0, 0.0, -0.294], [-1.553, 2.69, -0.294], [0.0, 1.793, 0.294], [-1.553, 4.483, 0.294], [-3.106, 1.793, 0.294], [0.0, 1.793, 2.193], [-1.553, 4.483, 2.193], [-3.106, 1.793, 2.193], [-3.106, 0.0, 2.781], [0.0, 0.0, 2.781], [-1.553, 2.69, 2.781], [-3.106, -0.0, 4.667], [0.0, 0.0, 4.679], [-1.553, 2.69, 4.673], [0.003, 1.799, 5.276], [-1.559, 4.483, 5.276], [-3.103, 1.788, 5.276], [-3.099, 1.783, 7.168], [-1.566, -0.896, 7.168], [-4.653, -0.887, 7.168], [0.0, -0.001, 7.739], [-1.552, 2.691, 7.77], [-3.107, 0.0, 7.802], [0.001, 5.379, 9.601], [-1.553, 2.691, 9.662], [-3.107, -0.001, 9.739], [-0.021, 1.757, 10.302], [-3.124, 1.826, 10.302], [-1.513, 4.486, 10.302], [-0.795, 4.04, 12.708], [-0.776, 1.331, 12.701], [-3.145, 2.677, 12.708], [-3.12, -0.006, 12.862], [-0.016, 2.677, 14.937], [-2.352, 1.35, 14.931], [-2.334, 4.034, 14.928], [-4.677, 2.694, 14.849], [-1.566, 2.698, 17.123], [-3.898, 1.347, 17.138], [-1.567, 0.008, 17.126], [-3.891, -1.348, 17.131], [-3.111, -0.012, 19.294], [-0.799, 1.369, 19.327], [-3.094, 2.693, 19.353], [-0.792, 4.035, 19.339]]}}, {"contact_face": "(100)", "contact_strains_percent": [-0.4, -4.2], "area_angstrom2": 41.8, "formula": "Al45N45Rh34Ti13", "electron_barrier_eV": 2.83, "hole_barrier_eV": 2.78, "interface_energy_J_per_m2": 1.98, "rough_electron_barrier_at_the_opposite_face_eV": 3.06, "k_mesh": [6, 4, 1], "largest_force_eV_per_angstrom": 0.021, "relaxation_settled": true, "thickest_mixed_layer_angstrom": 0.0, "contact_atoms": 47, "contact_atoms_over_3.6_angstrom_from_the_semiconductors": 36, "structure_from_the_learned_potential": {"lattice_angstrom": [[0.0, 5.38, 0.0], [-7.765, -2.69, 0.0], [-0.246, -1.164, 38.549]], "species": ["Rh", "Rh", "Rh", "Rh", "Rh", "Rh", "Ti", "Rh", "Rh", "Ti", "Ti", "N", "N", "N", "N", "N", "Al", "Al", "Al", "Al", "Al", "N", "N", "N", "N", "N", "Al", "Al", "Al", "Al", "Al", "N", "N", "N", "N", "N", "Al", "Al", "Al", "Al", "Al", "N", "N", "N", "N", "N", "Al", "Al", "Al", "Al", "Al", "N", "N", "N", "N", "N", "Al", "Al", "Al", "Al", "Al", "N", "N", "N", "N", "N", "Al", "Al", "Al", "Al", "Al", "N", "N", "N", "N", "N", "Al", "Al", "Al", "Al", "Al", "N", "N", "N", "N", "N", "Al", "Al", "Al", "Al", "Al", "N", "N", "N", "N", "N", "Al", "Al", "Al", "Al", "Al", "Ti", "Rh", "Rh", "Rh", "Rh", "Rh", "Rh", "Rh", "Ti", "Rh", "Ti", "Ti", "Rh", "Rh", "Rh", "Rh", "Rh", "Rh", "Ti", "Ti", "Ti", "Rh", "Rh", "Rh", "Rh", "Rh", "Rh", "Rh", "Rh", "Rh", "Ti", "Ti", "Ti", "Rh", "Rh", "Rh"], "cartesian_positions_angstrom": [[-6.989, 1.395, -14.18], [-6.993, -1.293, -14.178], [-1.827, 4.07, -14.055], [-4.391, -1.31, -14.05], [-4.39, 1.391, -14.031], [-1.829, 1.394, -14.03], [-3.107, 0.021, -12.294], [-5.861, 0.033, -12.201], [-0.361, 0.031, -12.201], [-5.438, 2.761, -12.205], [-0.778, 2.764, -12.207], [-1.522, 2.684, -10.323], [-4.689, 2.684, -10.323], [-3.106, 0.004, -10.281], [-6.222, -0.005, -10.152], [-7.754, 2.685, -10.155], [-3.106, 1.811, -9.723], [-4.66, -0.901, -9.68], [-1.552, 4.479, -9.681], [-6.218, 1.772, -9.611], [-7.759, -0.918, -9.612], [-3.106, 1.799, -7.819], [-4.651, -0.905, -7.781], [-1.561, 4.475, -7.782], [-6.205, 1.794, -7.739], [-0.008, 1.794, -7.739], [-3.106, 0.005, -7.188], [-1.563, 2.691, -7.167], [-4.649, 2.69, -7.166], [-6.205, -0.008, -7.162], [-0.008, 5.372, -7.161], [-6.209, -0.004, -5.271], [-3.106, 0.005, -5.288], [-4.653, 2.689, -5.275], [-0.004, -0.004, -5.271], [-1.559, 2.689, -5.276], [-0.002, 1.792, -4.678], [-4.655, -0.897, -4.677], [-6.211, 1.792, -4.678], [-1.557, 4.483, -4.677], [-3.106, 1.791, -4.672], [0.0, 1.793, -2.781], [-4.659, -0.897, -2.781], [-6.212, 1.793, -2.781], [-1.553, 4.483, -2.781], [-3.106, 1.793, -2.781], [-6.212, 0.0, -2.193], [-3.106, 0.0, -2.193], [-4.659, 2.69, -2.193], [0.0, 0.0, -2.193], [-1.553, 2.69, -2.193], [-6.212, 0.0, -0.294], [-3.106, 0.0, -0.294], [-4.659, 2.69, -0.294], [0.0, 0.0, -0.294], [-1.553, 2.69, -0.294], [0.0, 1.793, 0.294], [-4.659, -0.897, 0.294], [-6.212, 1.793, 0.294], [-1.553, 4.483, 0.294], [-3.106, 1.793, 0.294], [0.0, 1.793, 2.193], [-4.659, -0.897, 2.193], [-6.212, 1.793, 2.193], [-1.553, 4.483, 2.193], [-3.106, 1.793, 2.193], [-6.212, 0.0, 2.781], [-3.106, 0.0, 2.781], [-4.659, 2.69, 2.781], [0.0, 0.0, 2.781], [-1.553, 2.69, 2.781], [-6.208, 0.003, 4.694], [-3.11, 0.001, 4.693], [-4.66, 2.693, 4.684], [0.006, -0.003, 4.684], [-1.556, 2.687, 4.682], [-0.001, 1.792, 5.257], [-4.66, -0.903, 5.277], [-6.204, 1.797, 5.275], [-1.55, 4.482, 5.254], [-3.112, 1.8, 5.267], [-1.546, 4.485, 7.151], [-0.004, 1.791, 7.158], [-3.119, 1.808, 7.179], [-6.196, 1.799, 7.198], [-4.66, -0.911, 7.203], [-3.094, 0.008, 7.718], [-6.225, -0.004, 7.737], [-1.551, 2.696, 7.734], [-0.003, 5.381, 7.737], [-4.653, 2.686, 7.806], [-3.088, 0.021, 9.605], [-1.542, 2.694, 9.633], [-6.24, -0.014, 9.643], [-0.011, 5.364, 9.645], [-4.654, 2.695, 9.85], [-4.645, -0.8, 10.226], [-1.566, 4.487, 10.279], [-0.03, 1.758, 10.296], [-6.274, 1.738, 10.298], [-3.023, 1.763, 10.33], [-4.648, 2.848, 12.442], [-2.204, 3.487, 12.543], [-1.881, 0.805, 12.567], [-7.136, 2.503, 12.559], [-4.562, 0.127, 12.597], [-7.381, -0.164, 12.679], [-5.834, -1.372, 14.521], [-3.471, 1.826, 14.54], [-3.279, -0.828, 14.62], [-0.759, 4.252, 14.623], [-5.992, 1.323, 14.648], [-0.774, 1.581, 14.697], [-7.241, 0.172, 16.592], [-4.648, 2.915, 16.642], [-2.05, 0.278, 16.598], [-2.076, 2.965, 16.596], [-7.218, -2.511, 16.583], [-4.645, 0.22, 16.571], [-0.764, 1.574, 18.551], [-5.937, 1.581, 18.543], [-3.36, -1.125, 18.561], [-0.761, 4.262, 18.553], [-5.949, -1.115, 18.56], [-3.349, 1.568, 18.556], [-7.237, 0.232, 20.521], [-4.645, 2.911, 20.522], [-2.06, 0.227, 20.512], [-2.062, 2.909, 20.52], [-7.235, -2.459, 20.524], [-4.644, 0.228, 20.516], [-0.746, 1.574, 22.446], [-5.964, 1.575, 22.449], [-3.354, -1.119, 22.404], [-0.794, 4.268, 22.486], [-5.916, -1.112, 22.486], [-3.355, 1.562, 22.529]]}, "structure_relaxed_in_r2scan": {"lattice_angstrom": [[0.0, 5.38, 0.0], [-7.765, -2.69, 0.0], [-0.289, -1.155, 38.522]], "species": ["Rh", "Rh", "Rh", "Rh", "Rh", "Rh", "Ti", "Rh", "Rh", "Ti", "Ti", "N", "N", "N", "N", "N", "Al", "Al", "Al", "Al", "Al", "N", "N", "N", "N", "N", "Al", "Al", "Al", "Al", "Al", "N", "N", "N", "N", "N", "Al", "Al", "Al", "Al", "Al", "N", "N", "N", "N", "N", "Al", "Al", "Al", "Al", "Al", "N", "N", "N", "N", "N", "Al", "Al", "Al", "Al", "Al", "N", "N", "N", "N", "N", "Al", "Al", "Al", "Al", "Al", "N", "N", "N", "N", "N", "Al", "Al", "Al", "Al", "Al", "N", "N", "N", "N", "N", "Al", "Al", "Al", "Al", "Al", "N", "N", "N", "N", "N", "Al", "Al", "Al", "Al", "Al", "Ti", "Rh", "Rh", "Rh", "Rh", "Rh", "Rh", "Rh", "Ti", "Rh", "Ti", "Ti", "Rh", "Rh", "Rh", "Rh", "Rh", "Rh", "Ti", "Ti", "Ti", "Rh", "Rh", "Rh", "Rh", "Rh", "Rh", "Rh", "Rh", "Rh", "Ti", "Ti", "Ti", "Rh", "Rh", "Rh"], "cartesian_positions_angstrom": [[-6.986, 1.39, -14.249], [-6.991, -1.299, -14.244], [-1.818, 4.069, -14.02], [-4.388, -1.3, -14.04], [-4.392, 1.402, -13.992], [-1.83, 1.387, -14.026], [-3.104, 0.008, -12.332], [-5.99, 0.042, -12.161], [-0.229, 0.043, -12.162], [-5.429, 2.76, -12.219], [-0.79, 2.725, -12.22], [-1.514, 2.69, -10.323], [-4.7, 2.689, -10.324], [-3.107, -0.002, -10.307], [-6.216, 0.004, -10.091], [-7.761, 2.696, -10.091], [-3.107, 1.81, -9.751], [-4.659, -0.9, -9.682], [-1.554, 4.48, -9.683], [-6.222, 1.784, -9.598], [-7.757, -0.906, -9.596], [-3.106, 1.798, -7.82], [-4.645, -0.906, -7.769], [-1.567, 4.474, -7.769], [-6.2, 1.801, -7.712], [-0.012, 1.801, -7.71], [-3.106, 0.008, -7.189], [-1.569, 2.692, -7.166], [-4.644, 2.691, -7.167], [-6.202, -0.005, -7.166], [-0.01, 5.374, -7.167], [-6.207, -0.005, -5.265], [-3.106, 0.008, -5.282], [-4.65, 2.691, -5.267], [-0.005, -0.004, -5.265], [-1.562, 2.691, -5.267], [-0.002, 1.792, -4.686], [-4.655, -0.895, -4.682], [-6.21, 1.792, -4.686], [-1.557, 4.484, -4.682], [-3.106, 1.793, -4.675], [0.0, 1.793, -2.781], [-4.659, -0.897, -2.781], [-6.212, 1.793, -2.781], [-1.553, 4.483, -2.781], [-3.106, 1.793, -2.781], [-6.212, 0.0, -2.193], [-3.106, 0.0, -2.193], [-4.659, 2.69, -2.193], [0.0, 0.0, -2.193], [-1.553, 2.69, -2.193], [-6.212, 0.0, -0.294], [-3.106, 0.0, -0.294], [-4.659, 2.69, -0.294], [0.0, 0.0, -0.294], [-1.553, 2.69, -0.294], [0.0, 1.793, 0.294], [-4.659, -0.897, 0.294], [-6.212, 1.793, 0.294], [-1.553, 4.483, 0.294], [-3.106, 1.793, 0.294], [0.0, 1.793, 2.193], [-4.659, -0.897, 2.193], [-6.212, 1.793, 2.193], [-1.553, 4.483, 2.193], [-3.106, 1.793, 2.193], [-6.212, 0.0, 2.781], [-3.106, 0.0, 2.781], [-4.659, 2.69, 2.781], [0.0, 0.0, 2.781], [-1.553, 2.69, 2.781], [-6.205, 0.002, 4.689], [-3.107, 0.001, 4.688], [-4.657, 2.691, 4.678], [0.01, -0.004, 4.679], [-1.552, 2.686, 4.676], [0.003, 1.791, 5.261], [-4.657, -0.905, 5.28], [-6.2, 1.795, 5.281], [-1.546, 4.481, 5.256], [-3.109, 1.8, 5.271], [-1.539, 4.481, 7.143], [0.002, 1.788, 7.154], [-3.112, 1.806, 7.173], [-6.191, 1.796, 7.196], [-4.654, -0.914, 7.192], [-3.087, 0.004, 7.724], [-6.216, -0.011, 7.754], [-1.545, 2.694, 7.746], [0.001, 5.379, 7.748], [-4.646, 2.685, 7.826], [-3.073, 0.013, 9.59], [-1.532, 2.692, 9.63], [-6.224, -0.025, 9.644], [-0.011, 5.367, 9.644], [-4.646, 2.684, 9.832], [-4.62, -0.809, 10.259], [-1.565, 4.481, 10.285], [-0.018, 1.763, 10.303], [-6.265, 1.734, 10.281], [-3.011, 1.75, 10.334], [-4.689, 2.78, 12.454], [-2.301, 3.509, 12.549], [-1.902, 0.795, 12.568], [-7.139, 2.494, 12.535], [-4.553, 0.068, 12.611], [-7.455, -0.149, 12.681], [-5.918, -1.324, 14.506], [-3.497, 1.765, 14.528], [-3.355, -0.924, 14.696], [-0.797, 4.295, 14.591], [-6.034, 1.356, 14.69], [-0.831, 1.607, 14.719], [-7.29, 0.203, 16.59], [-4.698, 2.933, 16.591], [-2.092, 0.257, 16.587], [-2.115, 2.942, 16.554], [-7.269, -2.478, 16.569], [-4.695, 0.241, 16.539], [-0.807, 1.573, 18.554], [-5.979, 1.595, 18.541], [-3.405, -1.118, 18.541], [-0.804, 4.262, 18.537], [-5.988, -1.106, 18.531], [-3.396, 1.578, 18.515], [-7.276, 0.234, 20.495], [-4.682, 2.912, 20.485], [-2.109, 0.242, 20.477], [-2.109, 2.926, 20.485], [-7.273, -2.46, 20.49], [-4.684, 0.232, 20.484], [-0.789, 1.581, 22.4], [-6.0, 1.575, 22.409], [-3.399, -1.114, 22.374], [-0.839, 4.278, 22.436], [-5.952, -1.113, 22.435], [-3.395, 1.571, 22.502]]}}], "notes_on_the_results": {"notes": ["the search could add or remove atoms at the chemical potentials given, as if from a reservoir, and the interface energy includes what that gained; had the two crystals been their only source, with pure elements left over, the same cells would give 2.63 J/m², or less if those elements reacted in turn"]}, "run_times": ["structure search with the learned potential PET-MAD, 2 runs (77 to 137 atoms): 548 to 979 s each on 16 vCPUs (AMD EPYC).", "r²SCAN relaxation in our DFT code, 2 runs (77 to 137 atoms): 260 to 267 s each on 16 vCPUs (AMD EPYC, Intel Xeon).", "r²SCAN single point in our DFT code (77 atoms): 153 s on 16 vCPUs (AMD EPYC).", "r²SCAN single point in our DFT code (137 atoms): 265 s on 16 vCPUs (Intel Xeon)."]}